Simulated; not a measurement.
{"kind": "the pinning of a ferroelectric domain wall by a point defect", "material": "ZnO", "phase": "wurtzite (P6₃mc), whose non-polar parent has flat hexagonal layers. That phase is assumed, and needn't be the stable one, nor switch in practice", "condition": "on its own relaxed lattice", "wall": "180° wall on (11-20), the armchair inversion boundary", "defect": "Li in place of Zn, with a charge of −1", "site": "at (0.333, 0.667, 0) of the non-polar parent's cell", "method": "Plane-wave PAW DFT at 0 K, with no applied field and no zero-point energy, in our DFT code, whose builds are named with the runs below. The main method is r²SCAN+rVV10, on whose forces the structures were relaxed. The periodic cell has 240 sites and two walls, and is 24 Å long. Its vectors are held at the clean cell's, midway through a step. The defect repeats every 10.4 Å along the wall, one to 116 Å², and every energy is for that area. A uniform background balances its charge, with no correction. Its images make a charged sheet, whose field can attract a wall that is more polarisable than a domain. One wall was put at 6 places, 1.6 Å apart. At each, the defect began on its own site, wherever the switching had carried that, and its diffusion wasn't searched. Deep in a domain the defect lies 7.3 Å or more from either wall. Each time DFT relaxed it, the learned potential PET-MAD then relaxed 11 shaken copies, and DFT tried the lowest other forms that it found, and those from the wall's other places, if any. A wall's stated distance leaves out any slide or lean of under a fifth of a step. At its lowest place, the host's moves and any empty site count from a clean cell whose wall lies only about there, which can shift them by 0.1 Å or more. A climbing elastic band joins each place to the next. It began on the clean wall's path, and on another too where PET-MAD found a lower one from other orders of the moving rows. The wall was held flat, so that all the rows of atoms in one plane reverse together, and PET-MAD proposed the band's steps. A wall that moves row by row meets lower barriers. The values in r²SCAN, PBEsol, LDA and HSE06 are single points on the main method's structures, stretched to each one's own lattice, which tend to agree better than separate relaxations would. Our DFT code's energies are on a shifted 2×2×1 k-mesh, at a cutoff of 540 eV (510 in HSE06). Its search for lower electronic states was on for each of those points, which were closed shells, without spin.", "numerical_checks": "For 55 cases in AlN, GaN and ZnO, a cell of 1.5 or 2 times the area, with longer columns, changed 54 bindings by 0.012 eV on average (7% of their mean size, and 0.15 eV at most, though some under 0.04 eV rose by half or more), and one by 0.22 eV, or 46% (GaN's N vacancy with a charge of +3, which took another form in the wider cell). But the barrier through the defect, less the clean wall's, fell in 46 of the 47 that have one, on average by about 100% of its mean size, and in nine enough to change its sign. For three defects in PbTiO₃, at 2.25 times the area, those two changes were 27% and 87%. For six at HfO₂'s Pbca wall, at twice the area, they were 7% and 104%, and for a charged vacancy the second changed sign. At another of HfO₂'s (010) walls three bindings fell by 8 to 38%, most for a charged vacancy that had held the wall partway through a step. So barriers, and such bindings, hold only for the cell that is named. Other walls of fluorites, and the niobates, hadn't been compared so. In 16 cases VASP's bindings on the same structures differed by 4% on average. Three times as many shaken copies changed none of 15 defects in AlN, HfO₂ and PbTiO₃ by over 1 meV, but shakes can miss a lower form altogether. Only fluorites can have had such starts, and the method says if they did. ", "series": ["The 180° wall on (11-20), the armchair inversion boundary, in ZnO, on its own relaxed lattice, with a defect at (0.333, 0.667, 0) of the non-polar parent's cell, in a supercell of 240 sites, changing the defect"], "lab_check": "No measured barrier or binding energy was found, nor any directly measured wall energy, so those are unchecked. The main method met five of six marks on walls' structure and gap, which were set beforehand. At GaN's (10-10) wall one domain's Ga layers lie 7.5 pm along c from the other's N layers, against a measured 8 ± 1 (7% less), and the wall expands by 4.7 pm, against 0 ± 4, which is the miss (1.7% of the planes' spacing; Labat et al., doi:10.1021/acsnano.5b03857). That plane is lower than (11-20), as is seen. The gap there is unchanged within 0.4%, where luminescence suggests a fall of 0.55% (arXiv:1607.04036). That met its mark only barely, so small changes of a gap shouldn't be trusted. In GaN with 31% Sc, the steps between facing columns are 2% larger for the metals, and 15% smaller for N, than those imaged in a film that its authors modelled at that share (arXiv:2312.08645).", "frame": "The wall lies in the xy plane, with the domain A above it and B below, and a step moves it upwards, so that B grows. From the non-polar parent, A's cations are shifted against its anions towards +x, and B's towards −x, and at a 90° wall both towards +z as well. A row is a line of atoms along x.", "meanings": "The binding energy is how far the lowest of the wall's places lies below the defect deep in the domain that it prefers. It's about zero or negative for a defect that repels the wall. The highest climb is the largest rise from any place to a later one as the wall passes, where steps beyond those calculated are taken to have the clean barrier.", "binding_energy_eV": {"r²SCAN+rVV10": 0.024, "r²SCAN": 0.022, "PBEsol": 0.016, "LDA": 0.023, "HSE06": 0.025}, "energy_deep_in_B_less_that_deep_in_A_eV": {"r²SCAN+rVV10": 0.0, "r²SCAN": 0.0, "PBEsol": -0.001, "LDA": 0.0, "HSE06": -0.001}, "clean_wall's_barrier_eV": {"r²SCAN+rVV10": 0.975, "r²SCAN": 0.966, "PBEsol": 0.956, "LDA": 1.039, "HSE06": 0.965}, "barrier_of_the_step_through_the_defect_upwards_and_downwards_eV": {"r²SCAN+rVV10": [0.945, 0.945], "r²SCAN": [0.937, 0.937], "PBEsol": [0.932, 0.932], "LDA": [1.004, 1.004], "HSE06": [0.934, 0.934]}, "highest_climb_to_pass_the_defect_upwards_and_downwards_eV": {"r²SCAN+rVV10": [0.999, 0.999], "r²SCAN": [0.988, 0.988], "PBEsol": [0.972, 0.972], "LDA": [1.062, 1.062], "HSE06": [0.99, 0.991]}, "agreement": "The methods agree on the sign of the defect's binding energy to the wall, and span 36% of the largest value. The methods agree on the sign of the barrier of the step through the defect, as the mean of its two directions, less the clean wall's, and span 31% of the largest value. The methods agree on the sign of the highest climb to pass the defect, in the harder direction, less the clean wall's barrier, and span 36% of the largest value.", "as_the_wall_passes": {"states": ["defect deep in A", "wall 4.0 Å below the defect", "top of band 1", "wall 2.4 Å below the defect", "top of band 2", "wall 0.8 Å below the defect", "top of band 3", "wall 0.8 Å above the defect", "top of band 4", "wall 2.4 Å above the defect", "top of band 5", "wall 4.0 Å above the defect", "defect deep in B"], "energies_eV": {"r²SCAN+rVV10": [0.0, -0.001, 0.966, 0.018, 0.94, -0.024, 0.921, -0.024, 0.939, 0.018, 0.967, -0.001, 0.0], "r²SCAN": [0.0, -0.002, 0.958, 0.019, 0.934, -0.022, 0.914, -0.022, 0.934, 0.02, 0.958, -0.002, 0.0], "PBEsol": [0.0, -0.002, 0.948, 0.019, 0.931, -0.016, 0.916, -0.016, 0.931, 0.019, 0.948, -0.002, -0.001], "LDA": [0.0, -0.002, 1.032, 0.02, 0.999, -0.023, 0.981, -0.023, 0.998, 0.02, 1.032, -0.001, 0.0], "HSE06": [0.0, -0.002, 0.96, 0.02, 0.933, -0.025, 0.909, -0.025, 0.934, 0.021, 0.959, -0.002, -0.001]}}, "in_r²SCAN+rVV10": {"clean_wall_energy_mJ_per_m2": 213, "single_domain": {"lattice_Å": {"a": 3.226, "c": 5.195}, "change_of_polarisation_as_the_wall_passes_by_Berry_phases_µC_per_cm2": 170.3}, "deep_in_A": {"Li in place of Zn": {"distances_to_the_nearest_counter_ions_Å": [1.96, 1.96, 1.96, 1.96, 3.27], "Bader_charge": 0.89}, "furthest_move_of_a_host_atom": "Zn, by 0.08 Å"}, "deep_in_B": {"Li in place of Zn": {"distances_to_the_nearest_counter_ions_Å": [1.96, 1.96, 1.96, 1.96, 3.27], "Bader_charge": 0.89}, "furthest_move_of_a_host_atom": "Zn, by 0.08 Å"}, "at_the_lowest_of_the_wall's_places": {"Li in place of Zn": {"distances_to_the_nearest_counter_ions_Å": [1.91, 1.95, 1.96, 2.02, 3.27], "Bader_charge": 0.89}, "furthest_move_of_a_host_atom": "Zn, by 0.10 Å"}}, "from_the_last_filled_level_to_the_first_empty_one_on_the_k-mesh_deep_in_A_deep_in_B_and_at_the_lowest_place_eV": {"about": "The charged sheet bends the bands across this cell, which can narrow these by 1 eV or more, and in a squat cell its images can widen them. So they're neither the crystal's gap nor a lone defect's level.", "r²SCAN+rVV10": [1.82, 1.82, 1.76], "HSE06": [3.02, 3.02, 2.95], "with_the_walls_and_no_defect": {"r²SCAN+rVV10": 1.92, "HSE06": 3.17}}, "structure_in_r²SCAN+rVV10": {"about": "The atoms within 3.9 Å of the defect at the lowest of the wall's places, in Å from it.", "atoms": ["Li 0.000 0.000 0.000", "O 0.585 1.822 0.014", "O 0.624 -0.943 -1.587", "O 0.115 -0.945 1.716", "O -2.017 -0.014 0.007", "Zn -1.858 -0.940 1.684", "Zn -2.497 1.818 0.008", "Zn 2.563 1.786 -0.016", "Zn 2.553 -0.936 -1.561", "Zn -2.551 -0.937 -1.572", "Zn 0.011 -0.019 -3.154", "Zn 0.012 2.743 -1.557", "Zn 0.020 -2.766 -1.564", "O 3.271 -0.009 -0.007", "Zn 0.626 2.760 1.692", "Zn 0.657 -2.761 1.709", "Zn 0.697 -0.018 3.277", "O 0.628 1.854 -3.218", "O -1.968 -0.009 -3.221", "O -1.967 2.794 -1.605", "Zn 3.244 -0.950 1.705", "O -1.960 -2.815 -1.603", "O 0.621 -3.759 0.011", "O 0.078 1.851 3.341"]}, "run_times": ["r²SCAN+rVV10 relaxation of the unit cell in our DFT code, with starts or steps proposed by the learned potential PET-MAD, and its Berry phases (4 atoms): 22 s on 8 vCPUs (AMD EPYC).", "r²SCAN+rVV10 relaxations and elastic bands of a clean wall in our DFT code, with starts or steps proposed by the learned potential PET-MAD (60 atoms): 844 s on 8 vCPUs (AMD EPYC).", "r²SCAN+rVV10 single points in our DFT code, with a search for lower electronic states (60 atoms): 84 s on 8 vCPUs (AMD EPYC).", "r²SCAN+rVV10 relaxations and elastic bands of the clean wall in the defect's cell, in our DFT code, with starts or steps proposed by the learned potential PET-MAD (240 atoms): 7,492 s on 32 vCPUs (AMD EPYC 9755).", "r²SCAN+rVV10 relaxations of the defect with the wall at one place, in our DFT code, with starts or steps proposed by the learned potential PET-MAD, 8 runs (240 atoms): 156 to 464 s each on 16 vCPUs (AMD EPYC, Intel Xeon).", "r²SCAN+rVV10 relaxations in our DFT code, where the defect's forms at the wall's places differed, from each other's: 7 s on 16 vCPUs (Intel Xeon).", "r²SCAN+rVV10 elastic bands of one step of the wall, in our DFT code, with starts or steps proposed by the learned potential PET-MAD, 5 runs (240 atoms): 1,233 to 6,923 s each on 16 vCPUs (AMD EPYC, Intel Xeon).", "r²SCAN+rVV10 single points in our DFT code, with a search for lower electronic states, 2 runs (240 atoms): 507 to 844 s each on 16 vCPUs (AMD EPYC).", "r²SCAN relaxation of the unit cell in our DFT code, with starts or steps proposed by the learned potential PET-MAD, and its Berry phases (4 atoms): 23 s on 8 vCPUs (AMD EPYC).", "r²SCAN single points in our DFT code, with a search for lower electronic states, 2 runs (240 atoms): 753 to 1,345 s each on 16 vCPUs (Intel Xeon, Intel Xeon 6975P-C).", "PBEsol relaxation of the unit cell in our DFT code, with starts or steps proposed by the learned potential PET-MAD, and its Berry phases (4 atoms): 19 s on 8 vCPUs (AMD EPYC).", "PBEsol single points in our DFT code, with a search for lower electronic states, 2 runs (240 atoms): 450 to 2,210 s each on 16 vCPUs (Intel Xeon).", "LDA relaxation of the unit cell in our DFT code, with starts or steps proposed by the learned potential PET-MAD, and its Berry phases (4 atoms): 22 s on 8 vCPUs (AMD EPYC).", "LDA single points in our DFT code, with a search for lower electronic states, 2 runs (240 atoms): 348 to 722 s each on 16 vCPUs (AMD EPYC).", "HSE06 relaxation of the unit cell in our DFT code, with starts or steps proposed by the learned potential PET-MAD (4 atoms): 25 s on 8 vCPUs (AMD EPYC).", "HSE06 single points in our DFT code, with a search for lower electronic states, 2 runs (240 atoms): 8,762 to 12,933 s each on 32 vCPUs (AMD EPYC, Intel Xeon)."]}